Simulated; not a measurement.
{"formula": "Se2IBr", "space_group": "C2/c", "property": "band gap", "method": {"name": "HSE06, without phonons or spin–orbit coupling, but for the values that name the coupling", "program": "dft", "known_error": "In our tests on 150 semiconductors to which it gave 1 to 4 eV, HSE06 missed the measured gap by 0.3 eV on average, and was up to about 1 eV too narrow in ionic ones."}, "notes": ["The change that spin–orbit coupling makes to the gap is from HSE06 made self-consistent with it.", "Coordinates of k are in the reciprocal axes of the conventional cell."], "caution": "The crystal's structure or ground state is in some doubt; see the notes after the results.", "structure": {"cell": {"a": 8.581, "b": 8.247, "c": 8.186, "beta": 91.49}, "sites": [["Se", "8f", 0.2436, 0.1186, 0.45], ["I", "4e", 0, 0.6329, 0.25], ["Br", "4e", 0, 0.139, 0.25]], "relaxed_in": "r²SCAN+rVV10", "starting_structure": "a calculated one from the Alexandria database"}, "values": {"band_gap_eV": 1.11, "gap_type": "indirect", "valence_top_at": "zone-boundary point k = (0.5, 0.5, −0.5)", "conduction_bottom_at": "Γ", "least_direct_gap_eV": 1.15, "least_direct_gap_at": "Γ", "band_gap_with_spin_orbit_eV": 1.1, "gap_type_with_spin_orbit": "indirect, but nearly direct", "least_direct_gap_with_spin_orbit_eV": 1.13}, "ground_state": {"method": "r²SCAN+rVV10", "program": "dft", "energy_above_hull_meV_per_atom": 84, "band_gap_eV": 0.75, "band_gap_with_spin_orbit_eV": 0.74, "magnetic_order": "none"}, "notes_on_the_results": {"notes": ["The remaining notes are on the crystal's structure and ground state.", "The crystal's relaxation moved far from the starting structure."]}, "run_times": {"this_property": ["HSE06 single point with band energies, 2 runs (8 atoms): 12 s (16 k-points, bands at 1 k-point) and 14 s (75 k-points, bands at 5 k-points) on 16 vCPUs.", "HSE06+SOC single point with band energies (8 atoms, 16 k-points, bands at 1 k-point): 28 s on 16 vCPUs (AMD EPYC).", "Together these used 14 vCPU-minutes."]}}